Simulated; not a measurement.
{"formula": "CaCu4Al8", "space_group": "I4/mmm", "property": "surface energy and work function", "of": {"face": "(1 0 1)", "terminations": ["half a plane of Al, with Al at 0.30 Å and Cu2Al2 at 0.97 Å beneath it as cut", "half a plane of Al, with CaCu2Al2 at 1.23 Å beneath it as cut"]}, "method": {"name": "r²SCAN on a slab", "program": "dft", "known_error": "In our r²SCAN tests, work functions were 0.2 eV too low on average and up to 0.7 (37 faces of 16 crystals), and five elements' mean surface energies within 21% of measurement; compounds' are untested."}, "notes": ["The surface stress is rough: in our test on one face of a metal, it went from 0.8 to 1.9 N/m with the mesh and the thickness.", "The cut leaves half of one plane on each side, and a face that ends in a whole plane can have very different values.", "The cut breaks 22.5 Al–Al (2.74 to 3.17 Å), 18.0 Cu–Al (2.55 to 2.68 Å), 11.2 Ca–Al (3.06 to 3.20 Å), 4.5 Ca–Cu (3.35 Å) and 4.5 Cu–Cu (2.55 Å) bonds per nm², for the two new faces together.", "The slab's two sides differ, so its energy and stress are their means, and any pair of numbers is in the order of the terminations.", "The slab is bare and stoichiometric. A learned potential (PET-OMat) chose its cut and starting positions, from which r²SCAN relaxed it, with its middle held. A reconstruction may have been missed, and no other thickness was tried."], "structure": {"cell": {"a": 8.775, "c": 5.097}, "sites": [["Ca", "2a", 0, 0, 0], ["Cu", "8f", 0.25, 0.25, 0.25], ["Al", "8i", 0.3482, 0, 0], ["Al", "8j", 0.2794, 0.5, 0]], "relaxed_in": "r²SCAN", "starting_structure": "a calculated one from the Materials Project", "slab": {"atoms": 78, "thickness_A": 13.2, "surface_cell": {"a": 6.71, "b": 13.42, "gamma": 98.3}}}, "values": {"mean_surface_energy_J_per_m2": 1.26, "work_function_eV": [4.28, 3.92], "mean_tensile_surface_stress_averaged_over_directions_N_per_m": 1.5, "outer_atoms_move_out_from_slab_middle_A": [{"Al": -0.16}, {"Al": -0.12}]}, "ground_state": {"method": "r²SCAN", "program": "dft", "energy_above_hull_meV_per_atom": 0, "magnetic_order": "none"}, "notes_on_the_results": {"notes": ["Another cut of this face gives 1.22 J/m², as the mean of its two sides."]}, "run_times": {"this_property": ["The learned potential PET-OMat, first guess at the structure, which DFT may not use (13 atoms): 8 s on 4 vCPUs (AMD EPYC).", "The learned potential PET-OMat, screening and relaxations of candidate slabs, 3 runs (at most 112 atoms): from 50 s (1 face) to 3.4 min (12 faces) on 16 vCPUs (AMD EPYC), summing to 5.4 min.", "r²SCAN relaxation in a fixed cell, 2 runs (cell with vacuum, 4 steps): 64 s (39 atoms, 40 k-points) and 3.4 min (26 atoms, 64 k-points) on 4 vCPUs.", "r²SCAN relaxation in a fixed cell (39 atoms, 36 k-points, cell with vacuum, 5 steps): 45 s on 16 vCPUs (AMD EPYC).", "r²SCAN single point, 6 runs: from 73 s (13 atoms, 11×11×11 k-mesh) to 4.4 min (39 atoms, 77 k-points, cell with vacuum) on 4 vCPUs (Intel Xeon), summing to 15 min.", "r²SCAN relaxation in a fixed cell, 2 runs (cell with vacuum): 70 s (52 atoms, 24 k-points, 4 steps) and 3.5 min (78 atoms, 18 k-points, 5 steps) on 16 vCPUs (Intel Xeon).", "r²SCAN single point, 4 runs: from 23 s (26 atoms, 605 k-points) to 2.4 min (78 atoms, 45 k-points, cell with vacuum) on 16 vCPUs, summing to 5.6 min.", "Together these used 5.7 vCPU-hours.", "These runs were for 5 cuts of its faces together."]}}